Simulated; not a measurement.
{"formula": "KBe2(BO3)F2", "space_group": "R-3c", "property": "band gap under pressure", "method": {"name": "r²SCAN, from cells of slightly less and more volume with the shape and atoms relaxed, at 0 K", "program": "dft", "known_error": "In our tests of r²SCAN on nine mostly stiff crystals without moments, the gap's dE/d ln V was on average 1.0 eV from the measured one and its dE/dP 7 meV per GPa, though a soft crystal's error per GPa can be many times that."}, "notes": ["The remaining notes are on the crystal's structure and ground state.", "The gap in r²SCAN is typically 20 to 30% too narrow, by our tests."], "values": {"gap_slope_with_pressure_meV_per_GPa": 218, "gap_slope_with_log_volume_eV": -6.06, "least_direct_gap_slope_with_log_volume_eV": -6.06, "hydrostatic_bulk_modulus_GPa": 27.7}, "measured": ["The measured bulk modulus is 31 GPa, with its pressure derivative fixed at 4, at room temperature, by x-ray diffraction under pressure, on a powder with about 20% of the R32 structure (Yu et al., Scientific Reports, 2017).", "A bulk modulus that is fitted to volumes under pressure depends on how fast the fit lets it rise with pressure, and can be off by several per cent. At room temperature it also tends to lie below its value at 0 K.", "Measured: bulk modulus 31 GPa (synchrotron powder XRD to 10.2 GPa)."], "structure": {"cell": {"a": 4.425, "c": 37.071}, "sites": [["K", "6b", 0, 0, 0], ["Be", "12c", 0, 0, 0.0988], ["B", "6a", 0, 0, 0.25], ["O", "18e", 0.3094, 0, 0.25], ["F", "12c", 0, 0, 0.1398]], "relaxed_in": "r²SCAN", "starting_structure": "a measured one from the Crystallography Open Database"}, "ground_state": {"method": "r²SCAN", "program": "dft", "energy_above_hull_meV_per_atom": 0, "band_gap_eV": 6.94, "magnetic_order": "none"}, "notes_on_the_results": {"notes": ["With 2% less and more volume (steps of 0.02 in ln V), and the shape and atoms relaxed, the pressure changes by +0.56 and −0.55 GPa, which is a bulk modulus of 27.7 GPa. Each 1% of volume changes a by 0.04% and c by 0.93%.", "The r²SCAN gap changes by +122 meV when squeezed and by −120 meV when stretched, so dE/d ln V is −6.06 eV and dE/dP is 218.3 meV per GPa.", "The gap stays direct, so the least direct gap has nearly the same slope."]}, "run_times": {"this_property": ["r²SCAN relaxation in a fixed cell, 5 runs (18 atoms, 196 k-points): from 5 s (3 steps) to 10 s (4 steps) on 16 vCPUs (AMD EPYC), summing to 38 s.", "r²SCAN single point with band energies, 3 runs (18 atoms, 50 k-points, bands at 25 k-points): 7 to 11 s each on 4 vCPUs (AMD EPYC), summing to 28 s.", "Together these used 12 vCPU-minutes."]}}